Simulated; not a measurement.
{"formula": "Ca2ScAlSe5", "space_group": "Cmc2_1", "property": "Bader charges", "method": {"name": "r²SCAN, with Bader's analysis of the density", "program": "our DFT code", "known_error": "In our tests on over 100 crystals, our DFT code's and VASP's mean charges of an element differed by 0.01 e in the median, and by about 0.3 e at most, in perchlorates, where our DFT code's match a calculation with all the electrons."}, "notes": ["Sites are numbered by element in the order of the structure's list, and are given only where an element's atoms differ by 0.05 e or more.", "A Bader charge is not an oxidation state: in a salt it's usually smaller, and in an alloy it also counts how the atoms share the space.", "Our own script averages the atoms' charges, and gives any maximum of the density on a bond between two like atoms of a non-metal or metalloid to those atoms.", "The remaining notes are on the crystal's structure and ground state.", "The gap in r²SCAN is typically 20 to 30% too narrow, by our tests."], "structure": {"cell": {"a": 3.927, "b": 17.604, "c": 12.599}, "sites": [["Ca", "4a", 0, 0.1137, 0], ["Ca", "4a", 0, 0.1291, 0.351], ["Sc", "4a", 0, 0.2094, 0.6434], ["Al", "4a", 0, 0.4393, 0.2423], ["Se", "4a", 0, 0.0474, 0.6325], ["Se", "4a", 0, 0.2888, -0.0012], ["Se", "4a", 0, 0.309, 0.2967], ["Se", "4a", 0, 0.3573, 0.6699], ["Se", "4a", 0, 0.4977, 0.9044]], "relaxed_in": "r²SCAN", "starting_structure": "a calculated one from the Alexandria database"}, "values": {"mean_charges_e": {"Ca": 1.54, "Sc": 1.81, "Al": 2.23, "Se": -1.42}, "charges_of_unlike_sites_e": {"Se1": -1.48, "Se2": -1.32, "Se3": -1.44, "Se4": -1.38, "Se5": -1.49}, "mean_basin_volumes_Å3": {"Ca": 14.5, "Sc": 10.8, "Al": 5.9, "Se": 34.4}}, "ground_state": {"method": "r²SCAN", "program": "our DFT code", "energy_above_hull_meV_per_atom": 34, "magnetic_order": "none"}, "run_times": {"this_property": ["Our DFT code, r²SCAN single point with Bader charges (18 atoms, 120 k-points): 64 s on 4 vCPUs (AMD EPYC)."]}}